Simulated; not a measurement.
{"material": "YSi on ZnS(110)", "family": "semiconductors under one contact", "design": {"semiconductor": "ZnS", "face": "(110)", "contact": "YSi"}, "name": "YSi on ZnS(110)", "semiconductor": "ZnS", "semiconductor_face": "(110)", "contact": "YSi", "contact_structure": "CrB type", "contact_space_group": "Cmcm", "spin": "none, so any magnetic order is left out", "terminating_element": null, "segregated_element": null, "method": "Periodic cells of alternating semiconductor and contact, each with two interfaces and its own orientation of the contact, which takes the strain. The learned potential PET-MAD chose each cell's endings and arrangement. Our DFT code then relaxed all but the semiconductor's middle in r²SCAN (PAW, 480 eV). A barrier joins r²SCAN's Fermi level to the bulk's HSE06 band edges through the electrostatic potential in that middle, with spin–orbit coupling in the valence edge. It and the interface energy are means of the cell's two interfaces. The interface energy is against the bulk semiconductor and the strained contact, whose strain energy is the learned potential's, at the chemical potentials given, which are in the middle of any range that is left free, and against the pure element for any added atoms. That with no reservoir has each cell at the potentials that favour it least, of those that the two crystals allow. A relaxation has settled once its forces are under 0.12 eV/Å and the next step promises under 0.03 eV, or once they are under 0.35 eV/Å and two steps have gained under 0.03 eV.", "check_against_measurements": {"summary": "The calculated electron barriers were compared with 84 published values, for cleanly laid metals and a few silicides on 16 semiconductors, and their difference between two semiconductors under one contact was 0.42 eV off (root mean square), or 0.38 eV without two partly finished cases. Diamond, SiC, GaN and ZnO were then set aside, as their barriers had been 0.6 to 1.2 eV off in separate checks of changing the contact, and on the other eleven it was 0.30 eV off, against 0.58 eV for predicting none, with barriers that were 0.16 eV too low on average, and nearly 0.4 eV on ZnS, ZnTe and CdTe. The difference between two contacts on one III–V crystal was worse than predicting none, and so was that between two nitrides or other such compounds on Si or Ge. On Ge, counting a later comparison, six of the seven contacts that were calculated under 0.35 eV measure 0.49 to 0.60. The ordered alloys, InAs, GaSb, AlSb, AlP, BP, BAs, BeTe, CdSe, the polar faces of CdS, compound contacts on any of these but Si and Ge, hole barriers, interface energies and the effect of changing the face are unchecked.", "properties": {"electron barrier": {"bar": "missed, with an error in a change of 0.42 eV, against a bar of 0.40 and 1.50 for predicting no change, once two partly finished cases are counted", "least_change_taken_as_resolved": "0.45 eV"}}, "failed": {"a barrier's change between two contacts on one III–V crystal": "an error in a change of 0.22 eV, against a bar of 0.40 and 0.17 for predicting no change", "a barrier's change between two nitrides or other such compounds on Si or Ge": "an error in a change of 0.36 eV, against a bar of 0.40 and 0.26 for predicting no change"}}, "notes": ["every interface is clean and at 0 K; the search lets the outer 3 to 4 Å of each crystal mix, which for a reactive metal can take up most or all of the contact, as that may be only 11 Å thick", "the search is short and can miss the lowest arrangement, and the barriers have no image lowering or band bending", "the k-mesh is shifted to leave out the zone's centre, so states at a band's very edge aren't sampled; a negative barrier means that the Fermi level lies in the band, and its size is rough", "VASP supplied the band edges' small steps from the k-mesh to the true extrema, and the spin–orbit shift"], "caution": "Some of these results are doubtful; see the notes after them.", "electron_barrier_eV": 1.22, "hole_barrier_eV": 2.14, "hse06_band_gap_eV": 3.36, "interface_energy_J_per_m2": -1.61, "interface_energy_with_no_reservoir_J_per_m2": 0.07, "values_are": "means over the cells", "cells_without_a_result": 0, "barrier_standard_error_eV": 0.84, "barrier_standard_error_is": "from the difference between a cell's two interfaces", "chemical_potentials_against_the_elements_eV": {"Zn": -0.98, "S": -0.98, "Y": -0.92, "Si": -0.92}, "cells": [{"contact_face": "(110)", "contact_strains_percent": [-0.8, -5.5], "area_angstrom2": 41.1, "formula": "S28Si12Y16Zn23", "electron_barrier_eV": 1.22, "hole_barrier_eV": 2.14, "interface_energy_J_per_m2": -1.61, "rough_electron_barriers_at_the_semiconductors_upper_and_lower_faces_from_the_field_in_its_middle_eV": [2.06, 0.38], "k_mesh": [4, 4, 1], "largest_force_eV_per_angstrom": 0.087, "relaxation_settled": true, "thickest_mixed_layer_angstrom": 0.0, "contact_atoms": 28, "contact_atoms_over_3.6_angstrom_from_the_semiconductors": 20, "structure_from_the_learned_potential": {"lattice_angstrom": [[3.81, 5.388, 0.0], [-3.81, 5.388, 0.0], [0.002, 4.68, 39.255]], "species": ["Si", "Si", "Si", "Si", "Y", "Y", "Y", "Y", "S", "S", "S", "S", "Zn", "Zn", "Zn", "Zn", "S", "S", "S", "S", "Zn", "Zn", "S", "S", "Zn", "Zn", "S", "S", "Zn", "Zn", "S", "S", "Zn", "Zn", "S", "S", "Zn", "Zn", "S", "S", "Zn", "Zn", "S", "S", "Zn", "Zn", "S", "S", "Zn", "Zn", "Zn", "S", "S", "Zn", "Zn", "S", "S", "S", "S", "Y", "Y", "Y", "Y", "Si", "Si", "Si", "Si", "Y", "Y", "Y", "Y", "Si", "Si", "Si", "Si", "Y", "Y", "Y", "Y"], "cartesian_positions_angstrom": [[0.002, 8.311, -14.988], [0.002, 2.923, -14.988], [-1.903, 6.921, -14.273], [1.907, 6.921, -14.273], [1.906, 4.305, -13.342], [-1.904, 4.305, -13.342], [0.001, 1.643, -12.012], [0.001, 7.031, -12.012], [0.0, 4.313, -11.427], [0.0, 9.701, -11.427], [-1.902, 6.823, -9.695], [1.907, 6.823, -9.695], [0.003, 5.405, -9.359], [0.003, 10.793, -9.359], [-1.903, 8.07, -7.694], [1.906, 8.07, -7.694], [0.002, 4.027, -7.576], [0.002, 9.415, -7.576], [-1.904, 6.749, -5.762], [1.906, 6.749, -5.762], [-3.808, 5.403, -5.672], [0.002, 5.403, -5.672], [0.0, 9.429, -3.81], [0.0, 4.041, -3.81], [1.905, 2.694, -3.81], [1.905, 8.082, -3.81], [-1.905, 6.735, -1.905], [1.905, 6.735, -1.905], [0.0, 0.0, -1.905], [0.0, 5.388, -1.905], [0.0, 9.429, 0.0], [0.0, 4.041, 0.0], [-1.905, 8.082, 0.0], [-1.905, 2.694, 0.0], [-1.905, 6.735, 1.905], [1.905, 6.735, 1.905], [-3.81, 5.388, 1.905], [0.0, 5.388, 1.905], [0.0, 9.429, 3.81], [0.0, 4.041, 3.81], [1.905, 2.694, 3.81], [-1.905, 2.694, 3.81], [-1.921, 6.736, 5.711], [1.922, 6.736, 5.71], [-3.809, 5.382, 5.707], [0.0, 5.401, 5.737], [0.001, 9.314, 7.536], [0.001, 4.127, 7.699], [1.976, 8.07, 7.638], [-1.973, 8.068, 7.641], [0.006, 10.697, 9.299], [1.988, 6.774, 9.542], [-1.985, 6.779, 9.549], [0.0, 5.517, 9.643], [-0.012, 1.889, 11.148], [0.002, 4.201, 11.627], [0.002, 10.143, 11.685], [1.856, 7.202, 13.279], [-1.851, 7.202, 13.281], [1.921, 4.512, 13.499], [-1.915, 4.513, 13.501], [0.004, 1.857, 15.124], [0.004, 7.244, 15.166], [0.005, 10.0, 16.044], [0.005, 4.601, 16.046], [1.903, 3.246, 16.825], [-1.895, 3.247, 16.825], [1.911, 5.987, 17.979], [-1.904, 5.987, 17.979], [0.004, 3.371, 19.065], [0.003, 8.758, 19.061], [0.004, 0.751, 20.244], [0.004, 6.139, 20.243], [-1.901, 4.72, 20.833], [1.909, 4.72, 20.833], [1.909, 7.485, 22.022], [-1.901, 7.485, 22.022], [0.004, 4.864, 23.117], [0.004, 10.252, 23.118]]}, "structure_relaxed_in_r2scan": {"lattice_angstrom": [[3.81, 5.388, 0.0], [-3.81, 5.388, 0.0], [-0.002, 4.704, 39.226]], "species": ["Si", "Si", "Si", "Si", "Y", "Y", "Y", "Y", "S", "S", "S", "S", "Zn", "Zn", "Zn", "Zn", "S", "S", "S", "S", "Zn", "Zn", "S", "S", "Zn", "Zn", "S", "S", "Zn", "Zn", "S", "S", "Zn", "Zn", "S", "S", "Zn", "Zn", "S", "S", "Zn", "Zn", "S", "S", "Zn", "Zn", "S", "S", "Zn", "Zn", "Zn", "S", "S", "Zn", "Zn", "S", "S", "S", "S", "Y", "Y", "Y", "Y", "Si", "Si", "Si", "Si", "Y", "Y", "Y", "Y", "Si", "Si", "Si", "Si", "Y", "Y", "Y", "Y"], "cartesian_positions_angstrom": [[0.004, 8.304, -14.96], [0.004, 2.916, -14.96], [-1.901, 6.916, -14.307], [1.909, 6.916, -14.307], [1.909, 4.315, -13.345], [-1.901, 4.315, -13.345], [0.004, 1.662, -12.031], [0.004, 7.05, -12.031], [0.004, 4.317, -11.42], [0.004, 9.705, -11.42], [-1.902, 6.809, -9.662], [1.908, 6.809, -9.662], [0.004, 5.389, -9.363], [0.004, 10.777, -9.363], [-1.902, 8.071, -7.698], [1.907, 8.071, -7.698], [0.003, 4.027, -7.564], [0.003, 9.415, -7.564], [-1.903, 6.753, -5.752], [1.907, 6.753, -5.752], [-3.808, 5.409, -5.674], [0.002, 5.409, -5.674], [0.0, 9.429, -3.81], [0.0, 4.041, -3.81], [1.905, 2.694, -3.81], [1.905, 8.082, -3.81], [-1.905, 6.735, -1.905], [1.905, 6.735, -1.905], [0.0, 0.0, -1.905], [0.0, 5.388, -1.905], [0.0, 9.429, 0.0], [0.0, 4.041, 0.0], [-1.905, 8.082, 0.0], [-1.905, 2.694, 0.0], [-1.905, 6.735, 1.905], [1.905, 6.735, 1.905], [-3.81, 5.388, 1.905], [0.0, 5.388, 1.905], [0.0, 9.429, 3.81], [0.0, 4.041, 3.81], [1.905, 2.694, 3.81], [-1.905, 2.694, 3.81], [-1.92, 6.742, 5.706], [1.92, 6.741, 5.706], [-3.81, 5.387, 5.718], [-0.0, 5.403, 5.75], [-0.0, 9.32, 7.533], [-0.0, 4.131, 7.693], [1.978, 8.073, 7.65], [-1.978, 8.072, 7.652], [0.002, 10.681, 9.326], [1.988, 6.777, 9.54], [-1.989, 6.78, 9.544], [-0.002, 5.531, 9.659], [-0.01, 1.888, 11.187], [0.001, 4.202, 11.598], [0.001, 10.129, 11.668], [1.867, 7.188, 13.253], [-1.863, 7.188, 13.255], [1.918, 4.487, 13.515], [-1.916, 4.488, 13.516], [0.002, 1.842, 15.142], [0.002, 7.228, 15.162], [0.001, 9.988, 16.076], [0.002, 4.597, 16.072], [1.905, 3.228, 16.8], [-1.901, 3.229, 16.8], [1.903, 5.988, 17.966], [-1.899, 5.988, 17.966], [0.002, 3.385, 19.054], [0.002, 8.776, 19.052], [0.002, 0.76, 20.23], [0.002, 6.148, 20.23], [-1.903, 4.725, 20.826], [1.907, 4.725, 20.826], [1.907, 7.489, 21.99], [-1.903, 7.489, 21.99], [0.002, 4.89, 23.087], [0.002, 10.278, 23.087]]}}], "notes_on_the_results": {"notes": ["in cell 1 the two interfaces together are rich in the semiconductor's anions, as the search could choose among a face's endings and add atoms; a real contact with fewer to draw on could have another barrier", "a negative interface energy may mean that the two crystals gain by reacting, or may come from where a free chemical potential was put in its range. The barrier is that of the arrangements found, and another search could give a different one", "the search could add or remove atoms at the chemical potentials given, as if from a reservoir, and the interface energy includes what that gained; had the two crystals been their only source, with pure elements left over, the same cells would give 0.07 J/m², or less if those elements reacted in turn", "the calculated gap is 0.2 to 0.4 eV narrower than the measured one"]}, "run_times": ["structure search with the learned potential PET-MAD, 5 runs (79 to 155 atoms): 349 to 721 s each on 16 vCPUs (AMD EPYC).", "r²SCAN relaxation in our DFT code (79 atoms): 62 s on 16 vCPUs (Intel Xeon).", "r²SCAN single point in our DFT code (79 atoms): 191 s on 16 vCPUs (AMD EPYC)."]}